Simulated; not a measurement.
{"formula": "C14H16Ag2F6N6O8S2", "space_group": "C2/m", "property": "refractive index and optical absorption", "method": {"name": "r²SCAN+rVV10 by independent particles, moved to HSE06's gap, without excitons, local fields, phonons or spin–orbit coupling", "program": "dft", "known_error": "In our tests on 54 crystals with direct gaps over 1.2 eV, it missed the refractive index measured below the gap by 3% on average, while Abbe numbers were about a quarter too high, and absorption near the edge was often only half the measured."}, "notes": ["Local fields would lower the index and the absorption most for light polarised perpendicular to its chains.", "The onsets share the error of HSE06's gap. In our tests on 80 compounds of Cu or Ag, HSE06 missed the measured gap by 0.35 eV on average, and was usually too narrow.", "The remaining notes are on the crystal's structure and ground state.", "r²SCAN+rVV10 puts Cu's and Ag's filled d levels too high, so such a compound's gap is typically 0.6 to 1.1 eV too narrow, and can close."], "caution": "Some of these results are doubtful; see the notes after them.", "values": {"refractive_index_at_long_wavelengths": 1.68, "electronic_permittivity": 2.83, "refractive_index_at_589_nm": 1.73, "refractive_index_at_589_nm_by_polarisation": {"at 7° from c": 1.63, "along b": 1.76, "nearly perpendicular to the bc plane": 1.8}, "birefringence_at_long_wavelengths": 0.15, "birefringence_at_589_nm": 0.171, "abbe_number": 13, "onset_of_direct_absorption_at_1_per_μm_eV": 2.91, "onset_above_band_gap_eV": 0.03, "onset_of_direct_absorption_at_10_per_μm_eV": 3.41, "direct_absorption_at_589_nm_per_μm": 0, "efficiency_of_an_ideal_solar_cell_0.5_μm_thick_by_direct_absorption_percent": 5.2}, "structure": {"cell": {"a": 18.407, "b": 7.132, "c": 8.982, "beta": 99.8}, "sites": [["Ag", "4i", 0.173, 0, 0.3019], ["C", "4i", -0.0031, 0, 0.8507], ["C", "4i", 0.0639, 0, 0.9485], ["C", "4i", 0.3668, 0, 0.0829], ["C", "8j", 0.1167, 0.403, 0.3247], ["C", "8j", 0.242, 0.4028, 0.3416], ["O", "4i", 0.0853, 0, 0.5062], ["O", "4i", 0.3207, 0, 0.3401], ["O", "8j", 0.0657, 0.3283, 0.6777], ["N", "4i", 0.067, 0, 0.0978], ["N", "8j", 0.1793, 0.3057, 0.3314], ["H", "4i", -0.0063, 0, 0.729], ["H", "4i", 0.1156, 0, 0.906], ["H", "8j", 0.0655, 0.326, 0.3191], ["H", "8j", 0.0744, 0.1092, 0.5633], ["H", "8j", 0.2073, 0.1764, 0.6505], ["S", "4i", 0.3918, 0, 0.2907], ["F", "4i", 0.4273, 0, 0.019], ["F", "8j", 0.1734, 0.3482, 0.965]], "relaxed_in": "r²SCAN+rVV10", "starting_structure": "a measured one from the Crystallography Open Database"}, "ground_state": {"method": "r²SCAN+rVV10", "program": "dft", "energy_above_hull_meV_per_atom": 299, "magnetic_order": "none"}, "notes_on_the_results": {"notes": ["Every transition is moved up by 1.16 eV, which makes the least direct gap 2.91 eV, as in HSE06. The band gap in HSE06 is 2.88 eV, and without phonons nothing is absorbed between the two.", "The transition across r²SCAN+rVV10's least direct gap, at Γ, is weak: its Kane energy 2|p|²/m is 0.15 eV, as a mean over polarisations. No transition at that point up to 3.0 eV higher has a mean Kane energy of 1 eV.", "Some polarisation reaches 1 per μm at 2.91 eV, but from 3.66 to 4.17 eV none does, and only at 5.10 eV do they all. The first polarisation lies at 43° from c and the last at 28° from c, 71° apart. In between, the strongest absorption falls back to 0.00 per μm, at 3.91 eV.", "Up to 10 eV, the mean ε₂, smoothed by 0.1 eV, has 5 peaks, of which the lowest in energy and the most prominent are 0.85 at 3.4 eV, 3.0 at 5.6 eV, 2.3 at 6.7 eV and 1.7 at 7.6 eV.", "Sunlight (AM1.5G) offers 2.6 mA/cm² above the band gap of 2.88 eV, of which a film 500 nm thick on a mirror, with no reflection at its front, absorbs 2.2. With only the radiative loss of a perfect absorber with that gap, a film's efficiency would be 5.2%.", "A weaker band lies below the main absorption, and the onset at 1 per μm may be either's.", "The remaining notes are on the crystal's structure and ground state.", "Its volume ends 8% smaller than in the measured structure from which it began. The calculation leaves out thermal and zero-point expansion."]}, "run_times": {"this_property": ["HSE06 single point with band energies (54 atoms, 30 k-points, bands at 5 k-points): 57 s on 32 vCPUs (AMD EPYC).", "r²SCAN+rVV10 single point with independent-particle optics (54 atoms, 36 k-points, 258 bands, k·p interpolation between the k-points): 47 s on 16 vCPUs (AMD EPYC).", "r²SCAN+rVV10 single point with independent-particle optics (54 atoms, 36 k-points, 1 k-point for the optics, 71 empty bands): 33 s on 16 vCPUs (AMD EPYC).", "Together these used 52 vCPU-minutes."]}}